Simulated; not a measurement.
{"material": "amorphous HfO₂ on 3C-SiC", "family": "amorphous insulators on silicon, germanium and other cubic channels", "design": {"channel": "3C-SiC", "host": "Hf", "guest": "Hf", "share": 0.1, "nitrogen": 0}, "what": "one periodic stack of amorphous HfO₂ and 3C-SiC(001), with two interfaces", "formula": "Hf26C60O72Si70", "method": "A stack is periodic, with two abrupt interfaces on 3C-SiC(001), and has no native oxide, interlayer, hydrogen or fixed charge. Both of the channel's faces end in Si. The insulator has just enough extra anions to take the electrons of the faces' cut bonds. The insulator was melted and quenched between the faces by the learned potential PET-MAD, with every mass set to 25 u, under restraints that keep the channel whole, its back bonds free of anions, the anions apart and the film unpolarised. Then r²SCAN relaxed it for up to about eight steps at one k-point, with the channel's inner planes held, and lined up the two sides by the potentials at their atoms. The insulator's edges are medians over 6 cells of the glass alone, which PET-MAD quenched and r²SCAN relaxed. They are from PBE0 with 1/ε∞ of exact exchange, in one snapshot of PET-MAD's zero-point and 300 K vibrations. The channel's edges are HSE06's at r²SCAN's lattice, with the valence edge raised as spin–orbit coupling raises r²SCAN's. The code is our DFT code, but for the channel's lattice and spin–orbit shift and the glass's ε∞, which are VASP's.", "check_against_measurements": {"summary": "This method failed its check, against internal photoemission from one group on 12 channels and photoemission from seven groups on silicon. Between channels, a change in the insulator's conduction edge over the channel's valence edge was 0.68 eV off (root mean square), where 0.5 was allowed and predicting no change gives 0.70. A change of insulator was 0.69 eV off for electrons, against 0.64, and 0.87 for holes, against 0.92. Without silica, both were about twice as far off as predicting no change. Against internal photoemission, the conduction edges of insulators other than silica lay 0.5 eV too low on silicon, on average, and 0.5 eV too high on germanium. Barriers for holes were 0.7 eV too high on average, and Al₂O₃'s and HfO₂'s on silicon 0.9 to 2.3 eV too high. Nine of the alloy channels weren't compared, SiGe among them. The channel's gap, which the barrier for electrons subtracts, is unchecked, as are the density, the permittivity and the bonds.", "properties": {}}, "caveats": ["The potential feels no long-range field, and it sets where the ions near the interface end up, and so the interface's dipole. Melting eight pairs again in r²SCAN moved their mean barriers by up to 0.7 eV, and the standard errors leave that out.", "A stack has a gap if r²SCAN gives it over 0.3 eV at its one k-point. The others are averaged in, and the mean is unsound if they are the majority.", "By our own rule, a cell is partly crystallised if its cations' strongest Bragg peak is over half a perfect crystal's. Glassy ones have 0.15 to 0.4 of it, and some lie between.", "The hybrid's gaps of these glasses can miss those of real films by about 2 eV either way. Silica's is 9.9 eV against a measured 8.9 (Afanas'ev and Stesmans, 2000)."], "this_stack": {"electron_barrier_ev": 2.094, "hole_barrier_ev": 1.915, "r2scan_gap_at_one_k_point_ev": 2.67}, "mean_of_all_stacks": {"electron_barrier_ev": 2.367, "hole_barrier_ev": 1.643, "percent_with_a_gap": 100.0}, "partly_crystallised": false, "strongest_bragg_peak_of_the_cations": 0.332, "mean_atom_of_the_channel_faces": {"bonds_to_insulator_anions": 2.05, "bonds_to_insulator_cations": 0.0, "bonds_along_the_face": 0.0, "share_with_under_four_bonds": 0.0}, "largest_force_left_ev_angstrom": 0.127, "quench_ps": 13.8, "structure_from_learned_potential": {"lattice_angstrom": [[8.708, 4.354, 0.0], [-4.354, 8.708, 0.0], [0.0, 0.0, 28.724]], "sites_fractional": [["Si", 0.9805, 0.9837, 0.4604], ["Si", 0.3342, 0.1152, 0.4567], ["Si", 0.2033, 0.3989, 0.4532], ["Si", 0.5002, 0.4976, 0.4516], ["Si", 0.3894, 0.7797, 0.4686], ["Si", 0.6962, 0.9025, 0.4477], ["Si", 0.6218, 0.2066, 0.452], ["Si", 0.91, 0.3014, 0.4534], ["Si", 0.7963, 0.5969, 0.4514], ["Si", 0.0865, 0.695, 0.4526], ["C", 0.2593, 0.2501, 0.4169], ["C", 0.3536, 0.9481, 0.4242], ["C", 0.4462, 0.652, 0.4195], ["C", 0.5543, 0.3496, 0.4154], ["C", 0.6526, 0.0548, 0.4139], ["C", 0.746, 0.7479, 0.4147], ["C", 0.8527, 0.4478, 0.4157], ["C", 0.9571, 0.1442, 0.42], ["C", 0.0433, 0.8496, 0.4177], ["C", 0.148, 0.5475, 0.4164], ["Si", 0.1049, 0.1967, 0.3803], ["Si", 0.2005, 0.9014, 0.3822], ["Si", 0.2988, 0.6016, 0.3796], ["Si", 0.4035, 0.3005, 0.3778], ["Si", 0.4978, 0.9989, 0.3797], ["Si", 0.5944, 0.6995, 0.379], ["Si", 0.7025, 0.4005, 0.3778], ["Si", 0.8058, 0.1007, 0.3783], ["Si", 0.8984, 0.7997, 0.378], ["Si", 0.0008, 0.4989, 0.378], ["C", 0.15, 0.05, 0.3411], ["C", 0.45, 0.15, 0.3411], ["C", 0.35, 0.45, 0.3411], ["C", 0.65, 0.55, 0.3411], ["C", 0.55, 0.85, 0.3411], ["C", 0.85, 0.95, 0.3411], ["C", 0.75, 0.25, 0.3411], ["C", 0.05, 0.35, 0.3411], ["C", 0.95, 0.65, 0.3411], ["C", 0.25, 0.75, 0.3411], ["Si", 0.0, 0.0, 0.3032], ["Si", 0.3, 0.1, 0.3032], ["Si", 0.2, 0.4, 0.3032], ["Si", 0.5, 0.5, 0.3032], ["Si", 0.4, 0.8, 0.3032], ["Si", 0.7, 0.9, 0.3032], ["Si", 0.6, 0.2, 0.3032], ["Si", 0.9, 0.3, 0.3032], ["Si", 0.8, 0.6, 0.3032], ["Si", 0.1, 0.7, 0.3032], ["C", 0.25, 0.25, 0.2653], ["C", 0.35, 0.95, 0.2653], ["C", 0.45, 0.65, 0.2653], ["C", 0.55, 0.35, 0.2653], ["C", 0.65, 0.05, 0.2653], ["C", 0.75, 0.75, 0.2653], ["C", 0.85, 0.45, 0.2653], ["C", 0.95, 0.15, 0.2653], ["C", 0.05, 0.85, 0.2653], ["C", 0.15, 0.55, 0.2653], ["Si", 0.1, 0.2, 0.2274], ["Si", 0.2, 0.9, 0.2274], ["Si", 0.3, 0.6, 0.2274], ["Si", 0.4, 0.3, 0.2274], ["Si", 0.5, 1.0, 0.2274], ["Si", 0.6, 0.7, 0.2274], ["Si", 0.7, 0.4, 0.2274], ["Si", 0.8, 0.1, 0.2274], ["Si", 0.9, 0.8, 0.2274], ["Si", 1.0, 0.5, 0.2274], ["C", 0.15, 0.05, 0.1895], ["C", 0.45, 0.15, 0.1895], ["C", 0.35, 0.45, 0.1895], ["C", 0.65, 0.55, 0.1895], ["C", 0.55, 0.85, 0.1895], ["C", 0.85, 0.95, 0.1895], ["C", 0.75, 0.25, 0.1895], ["C", 0.05, 0.35, 0.1895], ["C", 0.95, 0.65, 0.1895], ["C", 0.25, 0.75, 0.1895], ["Si", 0.0, 0.0, 0.1516], ["Si", 0.3, 0.1, 0.1516], ["Si", 0.2, 0.4, 0.1516], ["Si", 0.5, 0.5, 0.1516], ["Si", 0.4, 0.8, 0.1516], ["Si", 0.7, 0.9, 0.1516], ["Si", 0.6, 0.2, 0.1516], ["Si", 0.9, 0.3, 0.1516], ["Si", 0.8, 0.6, 0.1516], ["Si", 0.1, 0.7, 0.1516], ["C", 0.25, 0.25, 0.1137], ["C", 0.35, 0.95, 0.1137], ["C", 0.45, 0.65, 0.1137], ["C", 0.55, 0.35, 0.1137], ["C", 0.65, 0.05, 0.1137], ["C", 0.75, 0.75, 0.1137], ["C", 0.85, 0.45, 0.1137], ["C", 0.95, 0.15, 0.1137], ["C", 0.05, 0.85, 0.1137], ["C", 0.15, 0.55, 0.1137], ["Si", 0.0977, 0.2028, 0.0767], ["Si", 0.1942, 0.9001, 0.073], ["Si", 0.3011, 0.6031, 0.0727], ["Si", 0.4019, 0.3, 0.0768], ["Si", 0.4983, 0.9959, 0.076], ["Si", 0.5964, 0.6984, 0.0748], ["Si", 0.7007, 0.4001, 0.0778], ["Si", 0.8008, 0.1004, 0.0766], ["Si", 0.9029, 0.8021, 0.0742], ["Si", 0.0002, 0.5041, 0.0763], ["C", 0.1423, 0.0569, 0.0367], ["C", 0.4491, 0.148, 0.0406], ["C", 0.3593, 0.4486, 0.0361], ["C", 0.6534, 0.5468, 0.0396], ["C", 0.5421, 0.8457, 0.0345], ["C", 0.8512, 0.9549, 0.0362], ["C", 0.7493, 0.2514, 0.0404], ["C", 0.0511, 0.3547, 0.0397], ["C", 0.9505, 0.6505, 0.0361], ["C", 0.2403, 0.7522, 0.0308], ["Si", 0.9877, 0.0373, 0.9962], ["Si", 0.2963, 0.1113, 0.0035], ["Si", 0.2055, 0.3918, 0.0025], ["Si", 0.5236, 0.4686, 0.9999], ["Si", 0.381, 0.824, 0.9923], ["Si", 0.6983, 0.8991, 0.0016], ["Si", 0.6036, 0.1849, 0.0045], ["Si", 0.8937, 0.32, 0.004], ["Si", 0.7969, 0.6049, 0.0008], ["Si", 0.0919, 0.6698, 0.9903], ["O", 0.4025, 0.3702, 0.5799], ["O", 0.9438, 0.4547, 0.576], ["Hf", 0.6221, 0.6787, 0.679], ["O", 0.7538, 0.7572, 0.972], ["Hf", 0.1718, 0.6674, 0.6674], ["O", 0.7992, 0.9174, 0.581], ["O", 0.5587, 0.561, 0.9555], ["O", 0.6676, 0.2901, 0.6006], ["O", 0.4761, 0.6564, 0.7818], ["O", 0.5473, 0.8941, 0.695], ["O", 0.3661, 0.0573, 0.8549], ["O", 0.2746, 0.901, 0.6914], ["Hf", 0.3633, 0.1699, 0.5624], ["O", 0.2361, 0.859, 0.789], ["O", 0.5835, 0.1986, 0.8704], ["Hf", 0.4736, 0.6167, 0.8984], ["O", 0.1677, 0.2025, 0.5829], ["Hf", 0.0501, 0.4007, 0.8149], ["O", 0.0177, 0.7103, 0.9415], ["Hf", 0.4039, 0.9413, 0.6364], ["O", 0.5549, 0.3174, 0.9744], ["O", 0.939, 0.6473, 0.4793], ["O", 0.3551, 0.6503, 0.7057], ["O", 0.0602, 0.7499, 0.7224], ["O", 0.6501, 0.5421, 0.4763], ["O", 0.0488, 0.9197, 0.8492], ["O", 0.5452, 0.5218, 0.6331], ["O", 0.7518, 0.9619, 0.887], ["O", 0.4825, 0.3438, 0.8011], ["Hf", 0.0315, 0.324, 0.6178], ["O", 0.2226, 0.7421, 0.4808], ["O", 0.6508, 0.1838, 0.6859], ["O", 0.1681, 0.1086, 0.7547], ["O", 0.1272, 0.4595, 0.6667], ["O", 0.5552, 0.7753, 0.86], ["Hf", 0.776, 0.3383, 0.7242], ["O", 0.0507, 0.9739, 0.5113], ["O", 0.7901, 0.6407, 0.6494], ["O", 0.7358, 0.1868, 0.7732], ["Hf", 0.3899, 0.2819, 0.8581], ["Hf", 0.1628, 0.2914, 0.7178], ["O", 0.3822, 0.7478, 0.9426], ["O", 0.5756, 0.8709, 0.4852], ["Hf", 0.5126, 0.3179, 0.6514], ["O", 0.4338, 0.718, 0.5222], ["Hf", 0.0439, 0.9663, 0.6981], ["O", 0.3512, 0.4597, 0.8859], ["O", 0.8594, 0.3621, 0.6606], ["O", 0.3437, 0.9806, 0.9728], ["O", 0.1614, 0.5239, 0.9723], ["Hf", 0.7625, 0.4879, 0.6022], ["O", 0.5551, 0.0215, 0.5823], ["Hf", 0.0228, 0.7756, 0.7924], ["O", 0.1833, 0.2499, 0.8413], ["O", 0.3616, 0.337, 0.7007], ["O", 0.4884, 0.1627, 0.4845], ["O", 0.8365, 0.9992, 0.6764], ["O", 0.0674, 0.598, 0.8196], ["O", 0.2522, 0.2509, 0.9736], ["O", 0.2537, 0.1295, 0.5044], ["O", 0.9187, 0.9497, 0.7589], ["O", 0.0797, 0.1609, 0.6708], ["Hf", 0.7085, 0.3303, 0.8331], ["O", 0.9375, 0.1867, 0.9743], ["O", 0.6647, 0.6232, 0.5604], ["Hf", 0.573, 0.9817, 0.8559], ["O", 0.7634, 0.2538, 0.4806], ["O", 0.4014, 0.1475, 0.6366], ["O", 0.9216, 0.152, 0.5932], ["O", 0.6487, 0.0443, 0.9751], ["O", 0.602, 0.4608, 0.7108], ["Hf", 0.6344, 0.831, 0.5557], ["O", 0.8257, 0.945, 0.4791], ["Hf", 0.6808, 0.6598, 0.8077], ["O", 0.3535, 0.4477, 0.4808], ["O", 0.2256, 0.4254, 0.7704], ["O", 0.9793, 0.341, 0.7511], ["O", 0.848, 0.7491, 0.8338], ["O", 0.8443, 0.4589, 0.9746], ["Hf", 0.1878, 0.0459, 0.821], ["O", 0.7585, 0.4752, 0.7818], ["O", 0.0664, 0.8655, 0.6354], ["O", 0.0124, 0.9651, 0.9473], ["Hf", 0.9189, 0.8512, 0.9], ["O", 0.2702, 0.6543, 0.6079], ["O", 0.5227, 0.7732, 0.6159], ["O", 0.5565, 0.9527, 0.7858], ["Hf", 0.7214, 0.9904, 0.7368], ["O", 0.6328, 0.5137, 0.8594], ["Hf", 0.7424, 0.0926, 0.6179], ["O", 0.8972, 0.3299, 0.8535], ["Hf", 0.0699, 0.0039, 0.5786], ["O", 0.2797, 0.9672, 0.5819], ["O", 0.0561, 0.3514, 0.4798], ["Hf", 0.4312, 0.5823, 0.5761], ["O", 0.7126, 0.7512, 0.742], ["Hf", 0.3997, 0.8292, 0.7478], ["Hf", 0.4154, 0.4751, 0.7516]]}, "structure_after_r2scan": {"lattice_angstrom": [[8.708, 4.354, 0.0], [-4.354, 8.708, 0.0], [0.0, 0.0, 28.724]], "sites_fractional": [["Si", 0.9811, 0.9882, 0.4566], ["Si", 0.3327, 0.1162, 0.4607], ["Si", 0.2027, 0.4002, 0.4531], ["Si", 0.501, 0.4981, 0.452], ["Si", 0.3904, 0.7781, 0.4693], ["Si", 0.6988, 0.9026, 0.4479], ["Si", 0.6231, 0.2069, 0.4517], ["Si", 0.9098, 0.3013, 0.4527], ["Si", 0.7967, 0.598, 0.4517], ["Si", 0.087, 0.6963, 0.4529], ["C", 0.2581, 0.2476, 0.4186], ["C", 0.3532, 0.9497, 0.4264], ["C", 0.4474, 0.6525, 0.4197], ["C", 0.555, 0.3499, 0.4157], ["C", 0.6528, 0.0546, 0.414], ["C", 0.7468, 0.7481, 0.4147], ["C", 0.8523, 0.4488, 0.4158], ["C", 0.955, 0.1461, 0.4181], ["C", 0.0438, 0.8492, 0.4169], ["C", 0.1477, 0.5485, 0.4165], ["Si", 0.1048, 0.1971, 0.3802], ["Si", 0.2011, 0.9016, 0.3826], ["Si", 0.2993, 0.6019, 0.38], ["Si", 0.4028, 0.2997, 0.3787], ["Si", 0.4973, 0.9997, 0.3805], ["Si", 0.5951, 0.6997, 0.3792], ["Si", 0.7025, 0.4009, 0.378], ["Si", 0.8045, 0.1008, 0.3779], ["Si", 0.8987, 0.7995, 0.3779], ["Si", 0.0008, 0.4995, 0.3782], ["C", 0.15, 0.05, 0.3411], ["C", 0.45, 0.15, 0.3411], ["C", 0.35, 0.45, 0.3411], ["C", 0.65, 0.55, 0.3411], ["C", 0.55, 0.85, 0.3411], ["C", 0.85, 0.95, 0.3411], ["C", 0.75, 0.25, 0.3411], ["C", 0.05, 0.35, 0.3411], ["C", 0.95, 0.65, 0.3411], ["C", 0.25, 0.75, 0.3411], ["Si", 0.0, 0.0, 0.3032], ["Si", 0.3, 0.1, 0.3032], ["Si", 0.2, 0.4, 0.3032], ["Si", 0.5, 0.5, 0.3032], ["Si", 0.4, 0.8, 0.3032], ["Si", 0.7, 0.9, 0.3032], ["Si", 0.6, 0.2, 0.3032], ["Si", 0.9, 0.3, 0.3032], ["Si", 0.8, 0.6, 0.3032], ["Si", 0.1, 0.7, 0.3032], ["C", 0.25, 0.25, 0.2653], ["C", 0.35, 0.95, 0.2653], ["C", 0.45, 0.65, 0.2653], ["C", 0.55, 0.35, 0.2653], ["C", 0.65, 0.05, 0.2653], ["C", 0.75, 0.75, 0.2653], ["C", 0.85, 0.45, 0.2653], ["C", 0.95, 0.15, 0.2653], ["C", 0.05, 0.85, 0.2653], ["C", 0.15, 0.55, 0.2653], ["Si", 0.1, 0.2, 0.2274], ["Si", 0.2, 0.9, 0.2274], ["Si", 0.3, 0.6, 0.2274], ["Si", 0.4, 0.3, 0.2274], ["Si", 0.5, 1.0, 0.2274], ["Si", 0.6, 0.7, 0.2274], ["Si", 0.7, 0.4, 0.2274], ["Si", 0.8, 0.1, 0.2274], ["Si", 0.9, 0.8, 0.2274], ["Si", 1.0, 0.5, 0.2274], ["C", 0.15, 0.05, 0.1895], ["C", 0.45, 0.15, 0.1895], ["C", 0.35, 0.45, 0.1895], ["C", 0.65, 0.55, 0.1895], ["C", 0.55, 0.85, 0.1895], ["C", 0.85, 0.95, 0.1895], ["C", 0.75, 0.25, 0.1895], ["C", 0.05, 0.35, 0.1895], ["C", 0.95, 0.65, 0.1895], ["C", 0.25, 0.75, 0.1895], ["Si", 0.0, 0.0, 0.1516], ["Si", 0.3, 0.1, 0.1516], ["Si", 0.2, 0.4, 0.1516], ["Si", 0.5, 0.5, 0.1516], ["Si", 0.4, 0.8, 0.1516], ["Si", 0.7, 0.9, 0.1516], ["Si", 0.6, 0.2, 0.1516], ["Si", 0.9, 0.3, 0.1516], ["Si", 0.8, 0.6, 0.1516], ["Si", 0.1, 0.7, 0.1516], ["C", 0.25, 0.25, 0.1137], ["C", 0.35, 0.95, 0.1137], ["C", 0.45, 0.65, 0.1137], ["C", 0.55, 0.35, 0.1137], ["C", 0.65, 0.05, 0.1137], ["C", 0.75, 0.75, 0.1137], ["C", 0.85, 0.45, 0.1137], ["C", 0.95, 0.15, 0.1137], ["C", 0.05, 0.85, 0.1137], ["C", 0.15, 0.55, 0.1137], ["Si", 0.0978, 0.2033, 0.0772], ["Si", 0.1957, 0.9005, 0.0734], ["Si", 0.3011, 0.6028, 0.0729], ["Si", 0.4023, 0.2999, 0.077], ["Si", 0.4984, 0.9961, 0.0759], ["Si", 0.5962, 0.698, 0.0744], ["Si", 0.6999, 0.3993, 0.0772], ["Si", 0.8012, 0.0998, 0.0759], ["Si", 0.9032, 0.8014, 0.074], ["Si", 0.0002, 0.5033, 0.0762], ["C", 0.1446, 0.0586, 0.0384], ["C", 0.45, 0.1487, 0.0407], ["C", 0.3577, 0.4474, 0.0367], ["C", 0.6508, 0.545, 0.0386], ["C", 0.5424, 0.8464, 0.0346], ["C", 0.8535, 0.954, 0.0352], ["C", 0.7479, 0.2504, 0.0395], ["C", 0.0499, 0.3534, 0.0397], ["C", 0.9509, 0.6493, 0.0362], ["C", 0.2421, 0.7522, 0.0305], ["Si", 0.9958, 0.0371, 0.9971], ["Si", 0.2963, 0.1125, 0.0044], ["Si", 0.2041, 0.3917, 0.0032], ["Si", 0.518, 0.4684, 0.9993], ["Si", 0.3825, 0.8266, 0.992], ["Si", 0.6991, 0.8969, 0.0013], ["Si", 0.6021, 0.184, 0.0037], ["Si", 0.8939, 0.3166, 0.0036], ["Si", 0.7968, 0.6024, 0.0012], ["Si", 0.0947, 0.6705, 0.9916], ["O", 0.4457, 0.3883, 0.5691], ["O", 0.9726, 0.4706, 0.5857], ["Hf", 0.6327, 0.6887, 0.6827], ["O", 0.7496, 0.7516, 0.9741], ["Hf", 0.2338, 0.6595, 0.6811], ["O", 0.8085, 0.9178, 0.5748], ["O", 0.5384, 0.5574, 0.9537], ["O", 0.7009, 0.2977, 0.6106], ["O", 0.4946, 0.657, 0.8053], ["O", 0.5593, 0.922, 0.7045], ["O", 0.4224, 0.0731, 0.8655], ["O", 0.2705, 0.8932, 0.6815], ["Hf", 0.4122, 0.1874, 0.5653], ["O", 0.2854, 0.8731, 0.7903], ["O", 0.6393, 0.219, 0.8816], ["Hf", 0.4839, 0.639, 0.8955], ["O", 0.2141, 0.2368, 0.5912], ["Hf", 0.1172, 0.4315, 0.828], ["O", 0.0253, 0.715, 0.9424], ["Hf", 0.4251, 0.9604, 0.6433], ["O", 0.549, 0.3152, 0.9728], ["O", 0.9398, 0.6479, 0.4793], ["O", 0.4153, 0.664, 0.7174], ["O", 0.0831, 0.756, 0.7202], ["O", 0.6505, 0.5451, 0.4774], ["O", 0.0939, 0.9442, 0.8481], ["O", 0.5623, 0.5257, 0.6402], ["O", 0.8075, 0.9812, 0.8947], ["O", 0.5238, 0.3438, 0.8128], ["Hf", 0.0621, 0.3366, 0.6266], ["O", 0.2233, 0.7426, 0.4813], ["O", 0.6908, 0.2121, 0.7059], ["O", 0.2508, 0.1364, 0.765], ["O", 0.1691, 0.4593, 0.6759], ["O", 0.6029, 0.8007, 0.8701], ["Hf", 0.8261, 0.3662, 0.7359], ["O", 0.0628, 0.9962, 0.5045], ["O", 0.8058, 0.6546, 0.6553], ["O", 0.7896, 0.212, 0.7862], ["Hf", 0.4372, 0.2974, 0.8727], ["Hf", 0.203, 0.3011, 0.7279], ["O", 0.3862, 0.7591, 0.9405], ["O", 0.5793, 0.8693, 0.4857], ["Hf", 0.5615, 0.3249, 0.6657], ["O", 0.4344, 0.7198, 0.5244], ["Hf", 0.0549, 0.9658, 0.686], ["O", 0.3582, 0.4844, 0.8789], ["O", 0.8915, 0.3853, 0.6699], ["O", 0.3446, 0.9833, 0.9736], ["O", 0.1618, 0.5238, 0.9727], ["Hf", 0.7887, 0.5015, 0.6087], ["O", 0.5811, 0.043, 0.579], ["Hf", 0.0669, 0.8039, 0.7905], ["O", 0.2358, 0.2595, 0.8516], ["O", 0.4044, 0.3479, 0.7117], ["O", 0.4925, 0.1648, 0.4855], ["O", 0.8355, 0.0098, 0.6732], ["O", 0.112, 0.6326, 0.8218], ["O", 0.2527, 0.2519, 0.9741], ["O", 0.2699, 0.1362, 0.5128], ["O", 0.942, 0.9636, 0.7541], ["O", 0.0985, 0.1732, 0.6826], ["Hf", 0.7614, 0.351, 0.8446], ["O", 0.9375, 0.1824, 0.9742], ["O", 0.6748, 0.6308, 0.566], ["Hf", 0.628, 0.006, 0.8659], ["O", 0.7646, 0.2535, 0.4803], ["O", 0.4474, 0.1678, 0.6416], ["O", 0.9571, 0.1752, 0.5906], ["O", 0.6458, 0.0419, 0.974], ["O", 0.6417, 0.4755, 0.7192], ["Hf", 0.6368, 0.8399, 0.5562], ["O", 0.8305, 0.9464, 0.4779], ["Hf", 0.7179, 0.6752, 0.8186], ["O", 0.3523, 0.4486, 0.4788], ["O", 0.2701, 0.449, 0.777], ["O", 0.029, 0.362, 0.7654], ["O", 0.8893, 0.7759, 0.8324], ["O", 0.8443, 0.4563, 0.9747], ["Hf", 0.2507, 0.0624, 0.8276], ["O", 0.7932, 0.4973, 0.7916], ["O", 0.0611, 0.9315, 0.6204], ["O", 0.0524, 0.9698, 0.9503], ["Hf", 0.9694, 0.8664, 0.8986], ["O", 0.296, 0.6502, 0.6176], ["O", 0.5414, 0.7938, 0.6213], ["O", 0.6123, 0.9748, 0.7954], ["Hf", 0.7499, 0.0362, 0.7411], ["O", 0.6659, 0.5299, 0.8691], ["Hf", 0.7826, 0.0898, 0.6102], ["O", 0.9512, 0.3715, 0.8627], ["Hf", 0.1221, 0.0518, 0.5675], ["O", 0.3172, 0.9892, 0.5856], ["O", 0.0554, 0.3497, 0.4795], ["Hf", 0.4546, 0.5874, 0.5795], ["O", 0.6836, 0.7433, 0.7511], ["Hf", 0.4713, 0.8313, 0.7635], ["Hf", 0.4662, 0.4785, 0.7648]]}, "definitions": "The barrier for holes is the channel's valence edge less the insulator's, and that for electrons is the insulator's conduction edge less the channel's. By our own rule, the glass's valence edge passes over one filled level for every 20 anions, which in oxides usually puts it 0.2 to 0.7 eV under the highest, and with nitrogen can put it further. Its conduction edge passes over up to as many empty levels that are spread over fewer than ten atoms.", "run_times": ["r²SCAN and HSE06 on the channel's crystal in our DFT code (8 atoms): 9 s on 16 vCPUs (AMD EPYC).", "melt, quench and vibrations of the glass with PET-MAD, 6 runs (99 atoms): 858 to 1,550 s each on 4 vCPUs (AMD EPYC, Intel Xeon).", "r²SCAN relaxation of the glass in our DFT code, 6 runs (99 atoms): 121 to 575 s each on 16 vCPUs (AMD EPYC, Intel Xeon).", "levels of the glass in our DFT code, once with HSE06 and twice with dielectric-dependent PBE0, 6 runs (99 atoms): 457 to 883 s each on 16 vCPUs (AMD EPYC, Intel Xeon).", "melt and quench of the insulator on the channel with PET-MAD, 10 runs (228 atoms): 994 to 1,746 s each on 16 vCPUs (AMD EPYC).", "r²SCAN relaxation of the stack in our DFT code, 10 runs (228 atoms): 122 to 511 s each on 16 vCPUs (AMD EPYC, Intel Xeon)."]}